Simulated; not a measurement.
{"formula": "Mg3P2", "space_group": "P-3m1", "property": "spin–orbit splittings at the band edges", "method": {"name": "r²SCAN with spin–orbit coupling", "program": "dft", "known_error": "In our tests on 11 semiconductors with no atom heavier than tellurium, r²SCAN's split-off energies were typically 5% under the measured ones (in Carrier and Wei, arXiv:cond-mat/0403409), while its gaps are usually too narrow, and its spin splittings have had only one test against measurement (Sakano et al., arXiv:1205.3005)."}, "notes": ["The bands, and so the gap, were made self-consistent with spin–orbit coupling, with no atom moved.", "The crystal has an inversion, which with time reversal keeps every level twofold, so no band's spins are split.", "The remaining notes are on the crystal's structure and ground state.", "The gap in r²SCAN is typically 20 to 30% too narrow, by our tests."], "caution": "The crystal's structure or ground state is in some doubt; see the notes after the results.", "structure": {"cell": {"a": 4.143, "c": 6.539}, "sites": [["Mg", "1a", 0, 0, 0], ["Mg", "2d", "1/3", "2/3", 0.3554], ["P", "2d", "1/3", "2/3", 0.7645]], "relaxed_in": "r²SCAN", "starting_structure": "a calculated one from the Open Quantum Materials Database"}, "values": {"r²SCAN_gap_without_the_coupling_eV": 1.64, "r²SCAN_gap_with_the_coupling_eV": 1.64, "valence_top_at": "Γ", "conduction_bottom_at": "K", "valence_spin_splitting_meV": 0, "valence_spin_splitting_coefficient_α_eV_Å": 0, "conduction_spin_splitting_meV": 0, "conduction_spin_splitting_coefficient_α_eV_Å": 0}, "measured": ["Measured on Mg3P2 (Ia-3): band gap 1.6 eV (approximate value)."], "ground_state": {"method": "r²SCAN", "program": "dft", "energy_above_hull_meV_per_atom": 38, "magnetic_order": "none"}, "notes_on_the_results": {"notes": ["Without the coupling, neither edge is a threefold level that lies clear of the other bands, so no split-off energy is given.", "The remaining notes are on the crystal's structure and ground state.", "The crystal lies 38 meV per atom above another structure of this formula, a measured one (COD 1011360) in space group Ia-3."]}, "run_times": {"this_property": ["r²SCAN+SOC single point with band energies (5 atoms, 144 k-points, with a search for the band edges over many further k-points): 10 s on 16 vCPUs (AMD EPYC)."]}}